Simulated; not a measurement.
{"formula": "Ca2Ag4ZnGa3", "space_group": "P-4m2", "property": "optical response and colour of a metal", "method": {"name": "r²SCAN", "program": "dft", "known_error": "In our tests on 21 metals, its reflectance near 633 nm missed the measured one by 4 percentage points in the median, but by 19 to 28 in copper, TiN and AuAl₂, and in an earlier test by 38 in VN."}, "notes": ["The spectrum is that of independent particles, without local fields or spin–orbit coupling. The free electrons' damping isn't calculated, but taken as 0.1 eV. The transitions between bands are smeared by 0.1 eV, and their lifetimes, which would smooth peaks and dips, are left out.", "A reflectance is a flat surface's at normal incidence, and the colour is that of its mirror reflection in daylight. They and ε are means over polarisations. The film is free-standing and has that mean ε, and the sunlight is AM1.5G. The sphere is far smaller than the wavelength, and a value for a range is a mean over photon energy.", "r²SCAN puts the filled d bands of Ag too high, so any transitions from them begin too low, in a true metal by some tenths of an eV.", "The lowest plasmon is taken as the first energy at which ε₁ rises through zero with an ε₂ under 2, or under 5 if that zero is sharp. The strongest peak of energy loss can lie far higher. Over 8 eV ε₁ often grazes zero, so the plasmon can be many eV wide, and another zero could have counted. Its energy hasn't been tested against measurement."], "structure": {"cell": {"a": 4.257, "c": 11.266}, "sites": [["Ca", "2g", 0, 0.5, 0.2492], ["Ag", "1a", 0, 0, 0], ["Ag", "1b", 0.5, 0.5, 0], ["Ag", "2g", 0, 0.5, 0.6372], ["Zn", "1c", 0.5, 0.5, 0.5], ["Ga", "1d", 0, 0, 0.5], ["Ga", "2g", 0, 0.5, 0.8627]], "relaxed_in": "r²SCAN", "starting_structure": "a calculated one from the Alexandria database"}, "values": {"unscreened_plasma_energy_of_free_electrons_eV": 6.16, "least_unscreened_plasma_energy_over_polarisations_eV": 5.6, "polarisation_of_plasmon_and_onset": "across c", "lowest_plasmon_eV": 10.95, "interband_onset_eV": null, "reflectance_percent": {"450 nm": 72, "550 nm": 78, "633 nm": 82, "650 nm": 83}, "permittivity_at_633_nm": {"ε1": -18, "ε2": 8.6}, "interband_ε2": {"0.5 eV": 73, "0.75 eV": 40, "1 eV": 25, "1.25 eV": 17, "1.5 eV": 19, "2 eV": 7.6, "3 eV": 3.4, "5 eV": 4.5}, "plasmonic_quality_−ε1/ε2_at_633_nm": 2.0, "colour_CIELAB": {"L*": 91, "a*": -1, "b*": 6, "C*": 6}, "sunlight_absorbed_by_an_opaque_piece_percent": 21, "daylight_through_a_10_nm_film_percent": 40, "width_of_hyperbolic_range_eV": 0.0, "absorption_of_a_small_sphere_in_water_um2_per_um3": {"400 to 700 nm": 33, "700 to 1350 nm": 3.0}, "mean_interband_ε2_from_800_to_2500_nm": 31}, "ground_state": {"method": "r²SCAN", "program": "dft", "energy_above_hull_meV_per_atom": 77, "magnetic_order": "none"}, "notes_on_the_results": {"notes": ["The free electrons' plasma energy is 6.16 eV (6.4 across c and 5.6 along c). The plasmon is given for light polarised across c, where the crystal conducts best. With the transitions between bands, the lowest plasmon lies at 10.95 eV, where that polarisation's ε₁ rises through zero and ε₂, with the free electrons' part, is 0.96.", "Up to 8 eV, the mean ε₂ of the transitions between bands has a local peak of 6.1 at 4.1 eV. For light polarised across c, the ε₂ of the transitions between bands is already over 1 at 0.3 eV, the lowest energy that is looked at, so no onset is given. A clear window, in which it stays under 1 just above the plasmon, is looked for only where the plasmon lies under 5 eV.", "At 633 nm, depending on the polarisation, it reflects 81% across c and 85% along c, a contrast of 4 points.", "Between 0.5 and 5 eV, a small sphere of it in water absorbs with its most prominent peak at 2.92 eV, where its cross-section for each volume is 89 μm² per μm³ and ε is −3.1 + 2.3i for the polarisation that absorbs most. The sphere's plasmon needs ε₁ near −3.5 and a small ε₂.", "From 3.29 eV to 3.39 eV, ε₁ is negative for one polarisation and positive for another. But to count as hyperbolic it has to be larger in size than ε₂ in both, and no such range is 0.05 eV wide. Within that stretch it comes nearest at 3.32 eV, where ε is −2.8 + 4.1i across c and 0.05 + 5.2i along c."]}, "run_times": {"this_property": ["r²SCAN single point with independent-particle optics (10 atoms, 294 k-points, 147-point k-mesh for the optics, 147 bands, k·p interpolation between the k-points): 81 s on 4 vCPUs (AMD EPYC)."]}}